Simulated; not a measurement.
{"formula": "Fe(C4H4N8)(SCN)2·2H2O", "space_group": "P-1", "property": "relaxed structure and formation energy", "method": {"name": "r²SCAN+rVV10", "program": "dft", "known_error": "On molecular and organic crystals with hydrogen in our tests, none with a Hubbard U, it put 14 formation energies 0.1 eV per atom below their measured enthalpies, and made volumes 5% too small, on average. Its competing phases and elements may have used any of our builds. Put on one zero, their energies agreed within 0.13 meV per atom in nine of ten, but about one magnetic run in fifty ended in another state."}, "notes": ["The hull is built from a list of measured and predicted phases of these elements, in the same method. Most of those were relaxed by a learned potential and then loosely by DFT, which in a few left the potential's cell as it was.", "In our tests the cohesive energies of 22 transition metals missed by 0.4 eV per atom on average, and a compound carries its elements' errors in proportion.", "The formation energy leaves out zero-point energy, which matters with so much hydrogen.", "An organic compound can lie far above the hull and still keep, since its bonds change only over high barriers.", "A label such as C1 counts that element's sites, in the structure's order.", "Another structure of this formula may hold other molecules, as an isomer does, and then isn't a form of the same compound."], "caution": "Some of these results are doubtful; see the notes after them.", "values": {"formation_energy_eV_per_atom": -0.049, "energy_above_hull_meV_per_atom": 336, "cohesive_energy_eV_per_atom": 4.52, "band_gap_eV": 0.68, "gap_is_direct": false, "least_direct_gap_eV": 0.73, "density_g_per_cm3": 1.95, "volume_Å3_per_atom": 10.93, "magnetic_order": "none", "kind_of_order_is_decided_in_this_method": false, "list_of_orders": [{"order": "parallel spins (3.5 μB on Fe)", "energy_meV_per_magnetic_atom": 0}, {"order": "spins opposed in all of the Fe–Fe pairs at 5.86 Å, none at 6.67 Å and none at 8.67 Å (3.5 μB on Fe)", "energy_meV_per_magnetic_atom": 0.7}, {"order": "spins opposed in none of the Fe–Fe pairs at 5.86 Å, all at 6.67 Å and all at 8.67 Å (3.5 μB on Fe)", "energy_meV_per_magnetic_atom": 3.2}, {"order": "spins opposed in none of the Fe–Fe pairs at 5.86 Å, all at 6.67 Å and none at 8.67 Å (3.4 μB on Fe)", "energy_meV_per_magnetic_atom": 23}], "dimensions_of_bonding": 1, "is_polar": false, "nearest_neighbours_Å": {"O–H": 0.98, "C–H": 1.08, "C–N": 1.17, "N–N": 1.25, "C–S": 1.63, "Fe–N": 1.9}, "neighbours": {"Fe": "4 N (2 at 1.90 and 2 at 1.94 Å) and 2 O at 1.99 Å [FeN₄O₂ octahedron]", "C1 and C2": "1 H at 1.08 Å and 2 N at 1.30 to 1.37 Å (N–C–N 109°)", "C3": "1 N at 1.17 Å and 1 S at 1.63 Å (N–C–S 177°)", "O": "2 H at 0.98 and 0.99 Å (104° apart) and 1 Fe at 1.99 Å", "N1": "2 C at 1.36 and 1.37 Å and 1 N at 1.36 Å", "N2": "2 N at 1.25 and 1.36 Å (110° apart)", "N3": "1 C at 1.31 Å, 1 N at 1.38 Å (C–N–N 108°) and 1 Fe at 1.94 Å", "N4": "1 C at 1.17 Å and 1 Fe at 1.90 Å (C–N–Fe 168°)", "N5": "1 C at 1.30 Å and 1 N at 1.38 Å (C–N–N 108°)", "H1 and H2": "1 C at 1.08 Å", "H3": "1 O at 0.98 Å, facing 1 S at 2.22 Å (O–H···S 163°)", "H4": "1 O at 0.99 Å, facing 1 N at 1.79 Å (O–H···N 164°)", "S": "1 C at 1.63 Å"}, "lowest_mixture_of_other_formulas": [{"formula": "NH4CH2O2N", "space_group": "Ibam", "share_of_atoms": 0.379, "formation_energy_eV_per_atom": -0.731, "structure_is_from": "the Materials Project"}, {"formula": "N2", "space_group": "P4_2/mnm", "share_of_atoms": 0.207, "formation_energy_eV_per_atom": -0.047, "structure_is_from": "the Materials Project"}, {"formula": "C3H6N6", "space_group": "P2_1/c", "share_of_atoms": 0.172, "formation_energy_eV_per_atom": -0.23}, {"formula": "C", "share_of_atoms": 0.138}, {"formula": "FeS2", "space_group": "Pnnm", "share_of_atoms": 0.103, "formation_energy_eV_per_atom": -0.57, "structure_is_from": "the Materials Project"}], "energy_above_that_mixture_meV_per_atom": 336}, "measured": ["Measured at 173 K: a = 6.046 Å, b = 6.820 Å, c = 9.086 Å, α = 83.37°, β = 81.33° and γ = 68.36° (Ding et al., CrystEngComm, 2015; COD 7220826). The relaxed volume is 7.7% smaller. In the measured cell, the relaxed fractional coordinates put every atom within 0.27 Å of its measured place. One Fe atom's 4 nearest N in the measured crystal lie at a mean of 2.17 Å, and in the relaxed one the same atoms lie at a mean of 1.92 Å. Either the calculation or the measurement may be at fault, since published coordinates are often much less sure than the cell.", "Measured: volume 11.85 Å³/atom (173 K, diffraction)."], "structure": {"cell": {"a": 5.861, "b": 6.671, "c": 8.668, "alpha": 84.17, "beta": 82.53, "gamma": 70.99}, "sites": [["Fe", "1a", 0, 0, 0], ["C", "2i", 0.0681, 0.7643, 0.7222], ["C", "2i", 0.2396, 0.3575, 0.2497], ["C", "2i", 0.3174, 0.1649, 0.7449], ["O", "2i", 0.3054, 0.7701, 0.041], ["N", "2i", 0.0369, 0.353, 0.3462], ["N", "2i", 0.0559, 0.5608, 0.5139], ["N", "2i", 0.0624, 0.1729, 0.1467], ["N", "2i", 0.1742, 0.1158, 0.835], ["N", "2i", 0.2575, 0.249, 0.1295], ["H", "2i", 0.2295, 0.7998, 0.6717], ["H", "2i", 0.3614, 0.4392, 0.2735], ["H", "2i", 0.3279, 0.764, 0.1518], ["H", "2i", 0.4574, 0.7881, 0.9863], ["S", "2i", 0.4784, 0.7643, 0.3735]], "relaxed_in": "r²SCAN+rVV10", "before_relaxation": {"source": "a measured one from the Crystallography Open Database", "space_group": "P-1", "cell": {"a": 6.046, "b": 6.82, "c": 9.086, "alpha": 83.37, "beta": 81.33, "gamma": 68.36}, "sites": [["Fe", "1a", 0, 0, 0], ["C", "2i", 0.0594, 0.7487, 0.7177], ["C", "2i", 0.2243, 0.381, 0.2486], ["C", "2i", 0.3311, 0.1558, 0.73], ["O", "2i", 0.3283, 0.771, 0.0524], ["N", "2i", 0.0377, 0.3645, 0.3475], ["N", "2i", 0.0507, 0.56, 0.5124], ["N", "2i", 0.0571, 0.2026, 0.1514], ["N", "2i", 0.1841, 0.1147, 0.8105], ["N", "2i", 0.2407, 0.2845, 0.1304], ["H", "2i", 0.1923, 0.7865, 0.6743], ["H", "2i", 0.3266, 0.4524, 0.264], ["H", "2i", 0.3427, 0.7798, 0.1416], ["H", "2i", 0.4559, 0.766, 0.9987], ["S", "2i", 0.4601, 0.7799, 0.3794]]}}, "notes_on_the_results": {"notes": ["DFT reaches this structure both by itself and after a learned potential has taken the relaxation's first steps. No distortion of lower symmetry was looked for, except any that an order of spins or orbitals brings, so the crystal may be unstable against one.", "With a gap as narrow as this crystal's, r²SCAN+rVV10 can put the wrong valley lowest, as it does in Ge.", "Its volume ends 8% smaller than in the measured structure from which it began. The calculation leaves out thermal and zero-point expansion.", "An atom of Fe has a shortest bond of 1.90 Å, against 2.11 in the starting structure. So it may have ended in a lower spin state than the real crystal's, and then the structure, moments and gap aren't the real one's.", "The strongest bonds, judged by their lengths, form chains, and the shortest contact between those is N–H at 1.79 Å. Between atoms other than H it is O–N at 2.76 Å.", "The formation energy is relative to ferromagnetic bcc Fe, graphite, O₂ molecules, N₂ molecules, H₂ molecules and orthorhombic S₈.", "The FeS₂ in the mixture lies 7 meV per atom below its usual form, which is in space group Pa-3 (COD 7700358).", "Another structure of this formula, a measured one (COD 7220827) in space group C2/c, lies 1 meV per atom above the crystal, which counts as a tie, and its volume is about 9% larger.", "This is the lowest state found from 15 collinear starts. The list's distances and energies, per Fe, are from rougher runs with fewer k-points, on one structure close to the final one. With the two compared states relaxed and with the full k-points, this state lies 1.5 meV per Fe below parallel spins. The list leaves out further states, from +23 up. In the list, the states at 0 and +0.7 are metals.", "Other spin states of Fe were relaxed from the one that is given, of a net 0 μB per Fe, with any net moment held. They kept its symmetry, so another distortion could lower them. The state of 2 μB lies 504 meV per Fe higher. The state of 4 μB lies 1 meV per Fe higher, and has no gap, so it may well need such a distortion.", "The band gap is indirect, from the zone-boundary point k = (0, 0, 0.5) to the zone-boundary point k = (0.5, 0.5, 0). The least direct gap lies at a point near k = (0.4, 0.43, 0.15). Here k is in the reciprocal axes of the conventional cell.", "At its size, the gap in r²SCAN+rVV10 is typically 20 to 40% too narrow, by our tests, and can be under half the real one."]}, "run_times": {"relaxation_and_ground_state": ["The learned potential PET-OMat, first guess at the structure, which DFT may not use (29 atoms): 21 s on 4 vCPUs (Intel Xeon).", "r²SCAN+rVV10 single point, 28 runs: from 9 s (29 atoms, 108 k-points, light settings) to 3.1 min (29 atoms, 140 k-points, spin-polarised) on 16 vCPUs, summing to 15 min.", "r²SCAN+rVV10 relaxation, 20 runs: from 16 s (29 atoms, 60 k-points, spin-polarised, 2 steps) to 3.6 min (58 atoms, 72 k-points, spin-polarised, 16 steps) on 16 vCPUs, summing to 33 min.", "r²SCAN+rVV10 single point with band energies, 3 runs (29 atoms, 80 k-points): from 13 s (bands at 30 k-points) to 17 s (bands at 112 k-points) on 16 vCPUs (AMD EPYC), summing to 47 s.", "Together these used 13 vCPU-hours."]}}